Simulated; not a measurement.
{"formula": "ScIrSb", "space_group": "F-43m", "property": "Mössbauer parameters", "of": {"nucleus": "121Sb"}, "method": {"name": "r²SCAN", "program": "dft", "known_error": "In our tests its isomer shifts missed 16 measured ones by 0.5 mm/s on average, and its quadrupole couplings missed 83 measured ones of various elements, three of them Sb's, by 10% in the median."}, "notes": ["The parameters are for atoms at rest. Velocities are for the γ ray of 37.13 keV.", "The isomer shift is against InSb, from the density at the nucleus by a straight line that is fitted to the measured shifts of 16 sites. In our tests that line put InSb itself at +0.47 mm/s, and not at zero. How well it ranks similar crystals hasn't been tested.", "The values leave out spin–orbit coupling."], "values": {"sites": {"Sb": {"isomer_shift_mm_per_s": 2.18, "quadrupole_coupling_mm_per_s": 0}}}, "structure": {"cell": {"a": 6.309}, "sites": [["Sc", "4a", 0, 0, 0], ["Ir", "4c", 0.25, 0.25, 0.25], ["Sb", "4b", 0.5, 0.5, 0.5]], "relaxed_in": "r²SCAN", "starting_structure": "a calculated one, made by putting other elements into a structure from the Materials Project or the Crystallography Open Database and relaxing it with the learned potential PET-OMat"}, "ground_state": {"method": "r²SCAN", "program": "dft", "energy_above_hull_meV_per_atom": 0, "magnetic_order": "none"}, "notes_on_the_results": {"notes": ["By Löwdin's projections, Sb's valence shell holds 1.58 s and 3.67 p electrons. These counts move charge from anions to cations, so they compare only between sites with like neighbours, and to about 0.03 electron. In a few test crystals an s electron was worth about −19 mm/s of shift, and a p electron +1."]}, "run_times": {"this_property": ["r²SCAN single point with electric field gradients, 2 runs (3 atoms): 11 s (18×18×18 k-mesh) and 18 s (25×25×25 k-mesh) on 4 vCPUs (AMD EPYC).", "r²SCAN single point (3 atoms, 15×15×15 k-mesh): 11 s on 4 vCPUs (AMD EPYC).", "Together these used 2.7 vCPU-minutes."]}}